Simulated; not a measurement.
{"property": "how strain changes a hop's barrier", "host": "rutile GeO2", "formula": "GeO2", "defect": "F on a site of O paired with a vacancy of O", "symbol": "F_O–v_O", "method": "Plane-wave PAW DFT, in a supercell of 144 sites with one k-point away from Γ, Gaussian smearing of 0.01 eV and no symmetry, at 0 K and without vibrations, dispersion or spin–orbit coupling. The starts are the lowest form and the highest saddle of the lowest path for long-range travel that a search with elastic bands had found in r²SCAN, without strain and with an older build. That path keeps the vacancy within 4.3 Å of the guest. r²SCAN relaxed the atoms to 0.005 eV/Å without strain, and to 0.01 at each strain of the series. The saddle, to twice those forces, came from a minimum-mode search that tested its curvature and order once but not its ends, and was mostly followed by relaxations across that mode and our own Newton steps along it. HSE06 and PBEsol each moved the atoms again, without strain. Each method has its own lattice and elastic constants, and its cutoff's middle is 570 eV in r²SCAN, 510 eV in HSE06 and 510 eV in PBEsol. Each relaxed cell was searched for lower electronic states. A strained one starts from the unstrained structure and magnetic order, so another form may come lower under strain. Dipoles come from the stress less the perfect supercell's, averaged over the defect's own symmetry. Charged formation energies have Kumagai and Oba's correction, with r²SCAN's static permittivity and its slope in the strain. Their dipoles take the band edge's own slope, in place of the program's estimated offset. A barrier is a plain difference of energies.", "known_error": "This kind missed its check against measurements. The main methods missed five measured migration volumes, all small, by 93% of their mean size on average. Only one was in a host with a gap, germanium, where r²SCAN has the right sign but over twice the size. No saddle's anisotropy was checked. A migration volume can depend on the supercell's size, mostly in oxides and Ge. In r²SCAN a larger supercell changed 13 of 77 migration volumes by over 10% and 0.5 Å³, with a median of 19% among those. Ten of them were among the 32 in oxides, and two among the five in Ge.", "definitions": "Strain and stress are positive in tension. The conventional cell's a lies along x and its b in the plane of x and y, and tensors are listed as xx, yy, zz, yz, xz and xy. The elastic dipole is minus the formation energy's slope in the strain, with the atoms' chemical potentials fixed. The relaxation volume is that energy's slope in the pressure, where 1 Å³ is 6.24 meV/GPa. It's the crystal's change of volume at a fixed number of sites. An atom's listed neighbours are only its nearest, and may leave out bonds that are over about a tenth longer. So these volumes and the series leave out the new site that a vacancy's atom may take elsewhere, which its formation volume and enthalpy would include. A charged defect's values depend on where its electrons go, and have the Fermi level tied to the valence band's top unless they name the conduction band. Where a strain splits either edge, dipoles and slopes take its mean. The barrier is the saddle's energy over the lowest form's, which needn't lie beside it, and leaves out the defect's formation. The migration dipole is the saddle's less the mean over the lowest form's orientations, and a positive migration volume means that pressure raises the barrier. Under biaxial strain the crystal is a film on the named plane with a free face, and under uniaxial stress a bar along the named direction with free sides, both by linear elasticity. Slopes are for the printed orientation under each equivalent plane or direction. The series takes at each sign the one that lowers the energy most, as if the defect could turn, and does so for the form and the saddle separately, so it gives the easiest copy of this hop, which needn't be enough for long-range travel. The barrier's slopes hold only while a strain splits the lowest form's orientations by less than kT.", "notes": ["The guest and the vacancy have formal charges of one sign, so the pair may not stay together.", "Another saddle on the path lay within 0.15 eV of this one, and could become the highest under strain.", "Another form lay within 0.15 eV of the lowest, and could fall below it under strain.", "Another path's top lay within 0.15 eV of this saddle, and could come lower under strain.", "At the charge +3: In the search this pair lay above its separated parts at every Fermi level, so it isn't bound, and would last only while they can't move.", "This charge needn't be the stable one at a given Fermi level.", "Without strain, one such path runs only along one line, or any equivalent one, and the search found none as low that spreads further."], "host_crystal": {"space_group": "P4_2/mnm", "a_b_c_Å": {"r²SCAN": [4.412, 4.412, 2.87], "HSE06": [4.408, 4.408, 2.861], "PBEsol": [4.428, 4.428, 2.884]}, "volume_per_atom_Å3": {"r²SCAN": 9.31, "HSE06": 9.27, "PBEsol": 9.42}, "bulk_modulus_GPa": {"r²SCAN": 241, "HSE06": 244, "PBEsol": 220}, "elastic_constants_in_r²SCAN_GPa": {"C11": 324, "C12": 181, "C13": 177, "C33": 581, "C44": 157, "C66": 259}, "band_gap_eV": {"r²SCAN": 2.5, "HSE06": 3.85, "PBEsol": 1.58}, "gap_under_pressure_meV_per_GPa": {"r²SCAN": 51.4, "HSE06": 52.8, "PBEsol": 51.4}}, "lowest_form": {"charge": 3, "net_spin_μB": 0, "structure_in_r²SCAN": {"point_group_within_0.1_Å": "1", "in_words": "One F has 3 Ge at 2.01 to 2.05 Å and 1 O at 2.40 Å, and lies on a site of O, which in the perfect crystal has 3 neighbours at a mean 1.89 Å. A site of O, which in the perfect crystal has 3 neighbours at a mean 1.89 Å, is empty, with 3 Ge at 2.09 to 2.15 Å from its middle.", "nearest_atoms_Å": ["F 1.34 -0.86 -1.43", "Ge 2.30 0.06 0.08", "Ge 2.30 0.08 -2.95", "Ge -0.10 -2.32 -1.45", "Ge -2.30 -0.10 3.02", "Ge -2.31 -0.10 -0.17", "Ge 0.19 2.38 1.44", "O 3.02 0.84 -1.43"]}, "Bader_charges_and_volumes_in_r²SCAN": "F -0.77 e and 10.1 Å³; the perfect host's Ge +2.61 e and 5.9 Å³; the perfect host's O -1.31 e and 11.0 Å³", "elastic_dipole_eV": {"r²SCAN": [8.9, 9.2, 11.1, 0.3, 0.1, 15.7], "HSE06": [9.9, 10.1, 11.5, 0.3, 0.1, 16.8], "PBEsol": [8.6, 8.8, 10.8, 0.3, 0.1, 14.9]}, "relaxation_volume_Å3": {"r²SCAN": 6.2, "HSE06": 6.7, "PBEsol": 6.6}, "relaxation_volume_with_the_Fermi_level_at_the_conduction_band_Å3": {"r²SCAN": 30.9, "HSE06": 32.1, "PBEsol": 31.3}}, "saddle": {"charge": 3, "net_spin_μB": 0, "structure_in_r²SCAN": {"point_group_within_0.1_Å": "1", "in_words": "One F has 2 Ge at 1.91 to 1.97 Å and 1 Ge at 2.27 Å, and lies 0.23 Å from a site of O, which in the perfect crystal has 3 neighbours at a mean 1.89 Å. One O lies between the sites, with 1 Ge at 1.71 Å. A site of O, which in the perfect crystal has 3 neighbours at a mean 1.89 Å, is empty, with 3 Ge at 2.04 to 2.11 Å from its middle. A site of O, which in the perfect crystal has 3 neighbours at a mean 1.89 Å, is empty, with 1 Ge at 1.87 Å and 2 Ge at 2.05 to 2.08 Å from its middle.", "nearest_atoms_Å": ["F -0.41 -1.61 -0.62", "O 0.04 0.58 0.12", "Ge 0.55 -0.65 1.20", "Ge -1.66 1.57 -0.55", "Ge 0.33 -0.63 -2.08", "Ge -1.88 -2.92 -0.49", "Ge -1.87 1.73 2.54", "Ge 2.75 1.78 -0.46"]}, "Bader_charges_and_volumes_in_r²SCAN": "F -0.77 e and 9.9 Å³; O -1.24 e and 13.2 Å³", "elastic_dipole_eV": {"r²SCAN": [8.8, 11.9, 22.1, 2.9, 2.5, 10.2], "HSE06": [10.0, 13.3, 23.1, 3.2, 2.4, 10.5], "PBEsol": [8.2, 10.9, 20.4, 2.6, 1.9, 9.8]}, "relaxation_volume_Å3": {"r²SCAN": 8.1, "HSE06": 8.7, "PBEsol": 8.1}, "relaxation_volume_with_the_Fermi_level_at_the_conduction_band_Å3": {"r²SCAN": 32.8, "HSE06": 34.1, "PBEsol": 32.8}}, "hop": {"largest_moves_between_its_ends": "O by (-1.9, 0.4, 1.3) Å", "barrier_eV": {"r²SCAN": 1.73, "HSE06": 1.75, "PBEsol": 1.62}, "migration_dipole_eV": {"r²SCAN": [-0.2, 3.0, 11.0, 2.9, 2.5, 10.2], "HSE06": [0.1, 3.4, 11.6, 3.2, 2.4, 10.5], "PBEsol": [-0.5, 2.2, 9.7, 2.6, 1.9, 9.8]}, "migration_volume_Å3": {"r²SCAN": 1.9, "HSE06": 2.1, "PBEsol": 1.6}, "slopes_of_the_barrier": {"meV_per_%_of_biaxial_strain": {"(0 0 1)": {"r²SCAN": 40, "HSE06": 36, "PBEsol": 43}}, "meV_per_%_of_strain_under_uniaxial_stress": {"[1 0 0]": {"r²SCAN": 34, "HSE06": 34, "PBEsol": 31}, "[0 1 0]": {"r²SCAN": -13, "HSE06": -14, "PBEsol": -10}}}, "classical_rates_with_an_assumed_prefactor_of_1e13_per_s": {"at_400_°C": {"log10_of_hops_per_s": {"r²SCAN": 0.0, "HSE06": -0.1, "PBEsol": 0.9}, "factor_at_1_GPa_of_pressure": {"r²SCAN": 0.81, "HSE06": 0.8, "PBEsol": 0.84}, "range_of_the_methods_in_decades": 1.0}}}, "agreement_of_the_methods": "Each of the defect's volumes and slopes has 3 methods. Of the 8 that aren't close to zero, they agree on every sign, and their range is a median 8% of the largest size.", "series_in_r²SCAN": {"hydrostatic_pressure": {"volume_change_%": [-1.5, 0.0, 1.5], "pressure_GPa": [3.79, 0.0, -3.44], "lowest_form": {"mean_distance_from_F_to_its_3_nearest_Ge_Å": [2.019, 2.031, 2.042], "mean_distance_from_an_empty_site_of_O_to_its_neighbours_Å": [2.102, 2.115, 2.128]}, "saddle": {"mean_distance_from_F_to_its_2_nearest_Ge_Å": [1.936, 1.942, 1.949], "mean_distance_from_an_empty_site_of_O_to_its_neighbours_less_any_that_has_left_its_site_Å": [2.026, 2.038, 2.05]}, "barrier_eV": [1.772, 1.732, 1.685]}, "biaxial_strain_on_(0 0 1)": {"strain_%": [-2.0, -1.0, 0.0, 1.0, 2.0], "stress_GPa": [-8.91, -4.21, 0.0, 3.72, 6.98], "volume_change_per_unit_strain": 1.39, "lowest_form": {"mean_distance_from_F_to_its_3_nearest_Ge_Å": [2.013, 2.021, 2.031, 2.04, 2.052], "mean_distance_from_an_empty_site_of_O_to_its_neighbours_Å": [2.095, 2.105, 2.115, 2.123, 2.131]}, "saddle": {"mean_distance_from_F_to_its_2_nearest_Ge_Å": [1.919, 1.929, 1.942, 1.959, 1.981], "mean_distance_from_an_empty_site_of_O_to_its_neighbours_less_any_that_has_left_its_site_Å": [2.021, 2.031, 2.038, 2.045, 2.05]}, "barrier_eV": [1.652, 1.692, 1.732, 1.771, 1.808]}, "uniaxial_stress_along_[1 0 0]_unless_another_is_named": {"strain_%": [-1.0, 0.0, 1.0], "stress_GPa": [-2.09, 0.0, 2.06], "volume_change_per_unit_strain": 0.37, "lowest_form": {"direction": ["[1 0 0]", null, "[0 1 0]"], "mean_distance_from_F_to_its_3_nearest_Ge_Å": [2.028, 2.031, 2.033], "mean_distance_from_an_empty_site_of_O_to_its_neighbours_Å": [2.113, 2.115, 2.118]}, "saddle": {"direction": ["[1 0 0]", null, "[0 1 0]"], "mean_distance_from_F_to_its_2_nearest_Ge_Å": [1.939, 1.942, 1.947], "mean_distance_from_an_empty_site_of_O_to_its_neighbours_less_any_that_has_left_its_site_Å": [2.036, 2.038, 2.039]}, "barrier_eV": [1.7, 1.732, 1.723]}}, "run_times": ["r²SCAN relaxation and search for lower states of the perfect supercell, in the DFT code (144 atoms): 155 s on 8 vCPUs (Intel Xeon).", "r²SCAN relaxation and search for lower states, in the DFT code (143 atoms): 110 s on 8 vCPUs (AMD EPYC).", "r²SCAN relaxations and searches for lower states under strain of the perfect supercell, in the DFT code, 4 runs (144 atoms): 183 to 333 s each on 8 vCPUs (AMD EPYC).", "r²SCAN relaxations and searches for lower states under strain, in the DFT code (143 atoms): 2,631 s on 8 vCPUs (Intel Xeon).", "r²SCAN saddle search and search for lower states, in the DFT code (143 atoms): 694 s on 8 vCPUs (AMD EPYC).", "r²SCAN saddle searches and searches for lower states under strain, in the DFT code (143 atoms): 1,236 s on 8 vCPUs (AMD EPYC).", "HSE06 relaxation and search for lower states of the perfect supercell, in the DFT code (144 atoms): 21 s on one H200.", "HSE06 relaxation and search for lower states, in the DFT code (143 atoms): 41 s on one H100.", "HSE06 saddle search and search for lower states, in the DFT code (143 atoms): 25 s on one H100.", "PBEsol relaxation and search for lower states of the perfect supercell, in the DFT code (144 atoms): 51 s on 8 vCPUs (AMD EPYC).", "PBEsol relaxation and search for lower states, in the DFT code (143 atoms): 60 s on 8 vCPUs (AMD EPYC).", "PBEsol saddle search and search for lower states, in the DFT code (143 atoms): 84 s on 8 vCPUs (AMD EPYC)."]}